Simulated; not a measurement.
{"film": "RuAl", "face": "RuAl(110)", "precursor": "Ru(EtCp)2", "co_reactants": ["Al(N(CH3)2)3", "H2"], "abbreviations": {"EtCpH": "1-ethylcyclopentadiene, C7H10", "EtCp": "ethylcyclopentadienyl, C7H9"}, "about": "A calculated cycle of thermal atomic layer deposition (ALD), in growth on one face of the film itself, so it says nothing of nucleation on another material. Its values are calculated, and use a measurement only where they say so. The precursor and the process may never have been tried, and volatility wasn't calculated. * marks an adsorbed species, (g) a gas and (s) a solid. Formulas show which atoms are joined, and no multiple bonds.", "caveat": "In rev-vdW-DF2's tests of this slab with Cl, CO and an adatom, a finer k-mesh than the energies' moved an energy of adsorption by up to 0.007 eV (0.4%), a wider cell (where the site was the same) by 0.01 eV (0.6%), and more held layers by 0.05 eV (2.7%), where the percentages are of those energies' mean size. The clean slab has no moment in rev-vdW-DF2, but r²SCAN+rVV10 has a magnetic state that is 1 meV an atom lower, which isn't used.", "series": ["Thermal ALD on RuAl(110) with Al(N(CH3)2)3 and then H2, in which the metal's precursor changes", "Thermal ALD on RuAl(110) from Ru(EtCp)2, in which the co-reactant changes", "Thermal ALD from Ru(EtCp)2 and Al(N(CH3)2)3 and then H2, in which the film or its face changes"], "conditions": "Ru(EtCp)2 at 10 Pa for 2 s, then Al(N(CH3)2)3 at 100 Pa for 10 s, then H2 at 100 Pa for 10 s, each followed by 5 s in vacuum. Single Al(N(CH3)2)3 units are in equilibrium with larger molecules, which are taken to land as such units with no barrier.", "method": {"slab": "The slab was cut from the crystal at rev-vdW-DF2's lattice (a = 2.993 Å), and is 6.3 Å thick, with its lowest 50% of atoms held and Al and Ru outermost. In rev-vdW-DF2 its surface energy is 42% above that of the lowest face that was tried, (100), at chemical potentials midway between those of the film's equilibria with its two neighbouring solids.", "dft": "Plane-wave PAW DFT in our DFT code. Each adsorbed fragment and each step was calculated alone on a slab about 11 to 14 Å wide. Learned potentials proposed poses and paths, and rev-vdW-DF2 gave the structures and the adsorbates' harmonic vibrations. r²SCAN+rVV10, optB88-vdW and RPBE are single points on those. optB88-vdW is close kin to rev-vdW-DF2, so their agreement shows little. RPBE has no dispersion, and can leave a molecule unbound on those structures, which acts as a false barrier to its landing, so its kinetics means little for bulky precursors.", "network": "The steps were listed by rule: the loss of each ligand, the scissions of small fragments, chosen transfers of H and of ligands, and the ways to volatile products. A step outside that list may be faster. A metal complex or silane that any of our cycles doses is taken only in the pose in which it lands, even where a step makes it on the face. Some have a form that is lower by 0.2 to about 2 eV, so such a step can be far too slow. A larger ligand breaks down only by the one or two routes that a rough search with the learned potential PET-MAD found easiest, and takes H in one order. That choice matters: for one Ru precursor, adding other cycles' carbon fragments cut the growth 7 to 600 times, and the precursor's own deposition thousands of times. The co-reactant by itself runs on all this cycle's steps, which depend on the precursor's ligands, so its own deposit, and whether growth counts as self-limited, can differ greatly between cycles on one face.", "rates": "Harmonic transition-state theory, on the adsorbates' own modes less a saddle's lowest, with those under 50 cm⁻¹ raised to that, and ideal gases with their full entropy. There's no tunnelling, and equivalent paths count once. Diffusion and a molecule's landing in its adsorbed state are assumed to have no barrier. An atom joins or leaves a solid, with no barrier, as a bare adatom. On a flat face a lone one usually lies well above the solid, so the last ligand may leave more easily at a real step or island. A metal atom can also do so with one of the face's O, as at a kink, and in a further run with one halogen. Either can give etching, which may or may not be real. Where DFT's layers of a compound film's own elements, or of Al or Zn, gather into islands, atoms also pass straight between those and the solids, which can speed etching as well as growth, though a step's values are a lone adatom's. Other atoms first have to leave theirs.", "simulation": "Our own mean-field rate equations, with 15 sites a nm² and nothing fitted to measurements, ran from the clean face for up to 100 cycles. Residues can go on building up for thousands, so even a growth that isn't marked as still changing may later fall, or stop. By-products never return, one with a metal, Si or B but no C or H leaves no faster than its vapour pressure in that functional allows (where it isn't also a reactant, and the calculated solids and 100 Pa of O2 can make it up; RPBE's is often many powers of ten above the others', and can give false etching), and the face keeps its structure. In a cycle, residues stay on top and block the face, and a solid that their chemical potentials favour is only noted. The precursor was also run by itself, on the steps that all its cycles on this face share, and once more with its metal's carbides, nitrides, oxides and phosphides free to grow and one atomic layer of the film within reach. Any carbon of its own can also become graphite, with no barrier, in a third such run, and in no other. In those three its own O, and its N except on a nitride, are crowded as its other fragments are. No other solid has a surface of its own, so the model can miss the growth of an oxide that ends a real window. The cycles ended sooner only where they repeated exactly, or were very slow to integrate. Any others are marked as still changing if their deposit varied by over 5% plus 0.005 atoms a nm² in the last 30, unless they swing. A swing's mean can depend on the time steps. The metal and each calculated compound of the film's two elements can grow, with no barrier to nucleation or to mixing, though a bare metal atom reaches a compound only through its pure solid, and one atomic layer of the earlier film can react in each cycle, or in the whole of a reactant's run by itself. Many windows rest on that depth. Bare foreign adatoms that are under 1e-20 a site name no solid, unless the face also holds islands of them, or bare carbon chains.", "crowding": "A fragment's binding weakens as in DFT's layers of it, or of one with the same two or more atoms other than H, and steeply beyond the densest, which a small cell can make too sharp for a large ligand. Any other, and NH3, is raised by the layer's spreading pressure times its van der Waals footprint, and if it's volatile by at most its binding. Any attraction in DFT's layers is left out, unless single atoms gather into islands. A gas with a calculated vapour pressure counts as volatile above 1e-4 Pa, a sharp switch that can itself start or stop the growth. Only this cycle's own layers lend their curves, so another cycle on this face may crowd the same fragment differently. A molecule that may lie on top of the layer takes almost no room, so one that evaporates slowly can pile up past a layer. A metal complex's saddle is raised as its reactants are, and any other by the mean of its two sides. There are no hydrogen bonds between unlike species, so NH3 and H2O are hindered too much. In 5678 of our rev-vdW-DF2 calculations of a fragment or a saddle in a layer of another, made after this rule was chosen, the mean rise was 0.52 eV, and 0.80 eV by this rule, whose mean error was 0.50 eV (77% of the rises' mean size). 40% of those layers were of O, CO, Cl or F, and 75% on pure metals. A full layer can jam, since a step's products need their whole size in it, which can give a false lack of growth. Growth can be very sensitive to those sizes: making one residue 7% smaller cut one cycle's a hundredfold, and giving fragments that differ only in H their own sizes, in place of one, moved some onsets by over 200 K, in several functionals alike. The model also assumes that H crowds only H, that bare metal atoms crowd only each other, that a co-reactant's own O, N, halogen, Si, B, Al or Zn species crowd only each other (but for O beside a halide or oxide precursor), and that all the rest crowd each other. In DFT's layers those groups do crowd each other. The assumption stands in for a real layer's defects and for reactions on top of it, so the groups' amounts can add up to more than a real face holds. One further run has a single group. Where a layer was calculated in two cells, and its lone fragment binds more strongly in the wider one than in the narrower, that gain is left out, as is any smaller repulsion."}, "checks_against_measurements": ["This model missed our pass mark against published processes (70% of each outcome right, and temperatures within 50 K, better than guessing their median and 75% in order). So did an earlier version, whose cases guided its changes. It ran at its own doses, on flat faces, and is fitted to no case, but wasn't built blind to any. Growth counted, self-limited or not, at any temperature that the paper tried, unless one foreign solid stayed favoured. The figures are rev-vdW-DF2's. Its new cases are too few for a pass. Of 6 processes that grew the metal, it grew it in 3, but all of those are just old cases with one more dose. In 6 that grew an oxide or a nitride, it grew no metal, but nothing else either. For 7 precursors, its temperatures of decomposition were a mean 219 K from the published ones (42% of the absolute temperature; +162 K with its sign), or 120 K (23%; +40 K) if their carbon can become graphite, against 85 K for guessing their median. Many of the published ones are only upper bounds, and one is disputed. On the old cases, which are no test of the changes, it grew the metal in 19 of the 24 that did (RPBE in 4, and rev-vdW-DF2 in 2 if every adsorbate crowds every other), and wrongly in 3 of the 11 that didn't. It was off by 78 K (16%; +58 K) in 18 lowest reported temperatures of growth, against 47 K for guessing, and by 267 K (50%; +255 K) in 8 of decomposition, or 126 K (24%; +37 K) with graphite, against 86 K. Temperatures outside 50 to 650 °C count as those ends, and without graphite 9 of the 15 precursors didn't decompose below 650 °C. Most of the processes that grew the metal burn the ligands of Ru, Rh or Ir, and none confirms the model's growth from a chloride, or of a silicide or an aluminide.", "The model also missed our pass mark on published processes for Co, Cu, Ni, Pt, W and four nitrides, with no silicide or aluminide among them. They were listed beforehand, but the model was then changed after runs on closely related cycles, and a few weren't calculated. In rev-vdW-DF2 it grew the metal in 13 of 15 that did (7 if every adsorbate crowds every other, and 4 in RPBE), though two of those were only a Cu precursor's own decomposition. The count stayed at 13 until more of nitrogen's steps were added, which made it 14, but that came after these results had been seen, so the gain is no test. It grew the metal in just 2 of 12 more that had been set aside as poorer tests. It grew a conducting nitride in 2 of 10 that did, and only from 450 °C. Of 28 that gave an oxide, another nitride or nothing, it wrongly grew the conductor in 11 (4 with that crowding), and nothing in 14. With O₂ or O₃ as the only co-reactant, all 12 processes of Co, Cu, Ni and W really gave oxides, but it gave the metal in 7. It was off by a mean 122 K (23% of the absolute temperature; +89 K with its sign) in 11 lowest reported temperatures of growth, most of all on the nitrides, against 79 K for guessing their median. In 11 temperatures of decomposition, many only bounds and none on Cu or Ni, it was off by 264 K (51%; +264 K), or 135 K (26%; +84 K) with graphite, against 66 K. Those figures count as 650 °C the 2 that didn't grow below that, and the 7 that didn't decompose (1 with graphite).", "Against the tabulated enthalpies of 26 whole reactions of 12 precursors (halides, carbonyls and RuO₄), for each molecule of precursor, the mean absolute error was 1.57 eV (47% of the mean size) in rev-vdW-DF2, 1.59 (47%) in r²SCAN+rVV10, 1.94 (57%) in optB88-vdW and 1.76 (52%) in RPBE. Every one was too far uphill in every method, so the methods' spread doesn't show this error. VASP repeated three of them in all but RPBE, and was a further 0.05 to 0.36 eV uphill (2% to 13% of the error). In rev-vdW-DF2, 93 differences between them of over 0.3 eV (5.1 on average) were 15% off, and 95% had the right sign. So rev-vdW-DF2 missed our pass mark (0.5 eV and 15%). For 3 that burn two precursors' ligands, the mean absolute error was 5.53 eV (8.9% of the mean size) in rev-vdW-DF2, 4.46 (7.1%) in r²SCAN+rVV10, 5.67 (9.1%) in optB88-vdW and 4.88 (7.8%) in RPBE. So rev-vdW-DF2 missed our pass mark (the same).", "Against 15 barriers of small molecules on Ru, Rh, Ir and NiAl, derived from measurements (three are those of functionals that match molecular beams, one of them RPBE), the mean absolute error was 0.41 eV (46% of the mean size) in rev-vdW-DF2, 0.50 (55%) in r²SCAN+rVV10, 0.35 (39%) in optB88-vdW and 0.16 (18%) in RPBE. On average rev-vdW-DF2 put the 7 from the gas 0.56 eV (77%) too low, the 5 splittings on the surface 0.29 eV (31%) too low and the 3 recombinations 0.28 eV (22%) too high. In rev-vdW-DF2, 29 differences between them of over 0.2 eV (0.87 on average) were 58% off, and 86% had the right sign. So rev-vdW-DF2 missed our pass mark (0.2 eV and 25%, with differences under 50% off and 85% right in sign). RPBE met it. Trends between faces are barely tested. No measured case had a halogen, a precursor or a large ligand, or was on Mo or a silicide.", "Against 9 binding energies of H, O and small molecules on Ru, Rh and Ir, derived from measurements, the mean absolute error was 0.33 eV (29% of the mean size) in rev-vdW-DF2, 0.49 (43%) in r²SCAN+rVV10, 0.33 (29%) in optB88-vdW and 0.29 (25%) in RPBE. In rev-vdW-DF2, all of them were too strong. RPBE's error is mostly that of NH₃ and two alkanes, which it binds too weakly or not at all. In rev-vdW-DF2, 7 differences between them of over 0.2 eV (0.61 on average) were 25% off, and 100% had the right sign. So rev-vdW-DF2 missed our pass mark (0.2 eV and 25%, with differences under 50% off and 85% right in sign). Trends between faces are barely tested. No measured case had a halogen, a precursor or a large ligand, or was on Mo or a compound."], "this_network": {"fragments": 103, "steps": {"with a saddle": 136, "with no saddle on their lowest proposed path": 3, "with an estimated top": 2}, "layers": 15}, "how_steps_are_given": "Each functional's list is the reaction energy and the barrier (electronic, in eV), and log10 of the rate constant per second at 200, 300 and 400 °C. All are for the bare face, and count from reactants that lie apart, so crowding changes them. A rate is the constant times each reactant's coverage, and a landing's is for one site at its dose's pressure. The bonds and the prefactor are rev-vdW-DF2's, and the prefactor goes with the electronic barrier at 300 °C. The lists of fastest steps rank only scissions, chosen transfers and desorption, and not additions or most other reverse steps, which may be faster.", "cycle": {"simulation": "rev-vdW-DF2's at 375 °C", "outcome": "self-limited growth, off the film's composition, with solid Al4C3 favoured", "its last cycle's balance for each Ru atom, to two figures, without traces but with side reactions, which an endless supply of gas can make huge": "Ru(EtCp)2(g) + 15 Al(N(CH3)2)3(g) → 0.088 Ru4Al13(s) + 0.64 RuAl6(s) + 9.7 Al(s) + 0.21 CH3CHCH2(g) + 0.86 HN(CH3)2(g) + 0.072 CH3NCH2(g) + 11 C2H4(g) + 43 HCN(g) + 24 H2(g) + 35 CH4(g)", "route": "One closed route along that cycle's net flows, for one unit of RuAl6. Others run beside it, so its net reaction needn't be the balance.", "net": {"reaction": "Ru(EtCp)2(g) + 6 Al(N(CH3)2)3(g) + 10 H2(g) → RuAl6(s) + 18 HCN(g) + 32 CH4(g)", "electronic energy, and free energy at 200, 300 and 400 °C with each gas at 1 bar, in eV": {"rev-vdW-DF2": [11.62, -14.71, -19.8, -24.8], "r²SCAN+rVV10": [11.99, -14.33, -19.42, -24.43], "optB88-vdW": [11.53, -14.8, -19.89, -24.89], "RPBE": [0.66, -25.66, -30.75, -35.76]}, "agreement": "The functionals agree on the sign at 300 °C, where they differ by up to 11.33 eV, or 50% of its mean size.", "by_other_methods": {"about": "Enthalpy at 298 K, partly from measurement. The gases and the solid's free atoms are in each method, in Gaussians, with rev-vdW-DF2's vibrations. The atoms condense by their elements' measured enthalpies of sublimation (CRC Handbook, 2000), and a compound forms from its elements in rev-vdW-DF2. It has no spin–orbit coupling, whose lowering of a heavy atom would put deposition further downhill. No rate or simulation uses it. Against the tabulated enthalpies of 12 reductions of gaseous halides and oxides by H₂, the mean absolute error was 0.46 eV (20% of the mean size) in ωB97M-V, 0.55 (23%) in ωB97M(2) and 0.35 (15%) in CCSD(T). So ωB97M-V missed our pass mark (0.5 eV and 15%). On the 26 reactions by which the slabs' methods were checked, the mean absolute error was 0.72 eV (21% of the mean size) in ωB97M-V, 0.85 (25%) in ωB97M(2) and 0.32 (9.4%) in CCSD(T). On the 3 that burn ligands, the mean absolute error was 1.68 eV (2.7% of the mean size) in ωB97M-V, 1.68 (2.7%) in ωB97M(2) and 0.32 (2.1%) in CCSD(T) (on the 1 that gave a value). No scored case had Rh or Ir.", "enthalpy_at_25_°C_eV": {"CCSD(T)": 5.79, "ωB97M-V": 7.74, "ωB97M(2)": 6.57}}}, "doses": [{"dose": "Ru(EtCp)2", "sum": "Ru(EtCp)2(g) + 6 Al* → RuAl6(s) + 7/2 CCCC* + 9 H2(g)", "steps": [{"step": "Ru(EtCp)2(g) → Ru(EtCp)2*", "rev-vdW-DF2": [-1.3, 0.0, 3.7, 3.6, 3.6], "r²SCAN+rVV10": [-1.5, 0.0, 3.7, 3.6, 3.6], "optB88-vdW": [-1.35, 0.0, 3.7, 3.6, 3.6], "RPBE": [0.49, 0.49, -6.4, -5.5, -4.8]}, {"step": "Ru(EtCp)2* → Ru(cyclo[C(CH2CH2)CHCHCHCH])(EtCp)* + H*", "rev-vdW-DF2": [-1.45, 0.7, 6.2, 7.3, 8.0], "r²SCAN+rVV10": [-1.72, 0.69, 6.3, 7.4, 8.1], "optB88-vdW": [-1.18, 0.8, 5.1, 6.4, 7.2], "RPBE": [-0.35, 1.01, 2.9, 4.6, 5.7], "bonds_at_the_saddle": "C–H 1.61 Å", "log10_prefactor": 13.4}, {"step": "Ru(cyclo[C(CH2CH2)CHCHCHCH])(EtCp)* → Ru(EtCp)* + cyclo[C(CH2CH2)CHCHCHCH]*", "rev-vdW-DF2": [-0.63, 0.61, 6.7, 7.9, 8.7], "r²SCAN+rVV10": [-0.7, 0.68, 5.9, 7.3, 8.2], "optB88-vdW": [-0.63, 0.56, 7.2, 8.3, 9.1], "RPBE": [-0.8, 0.59, 6.9, 8.1, 8.9], "bonds_at_the_saddle": "Ru–C 2.72 Å", "log10_prefactor": 13.3}, {"step": "Ru(EtCp)* → Ru(cyclo[C(CH2CH2)CHCHCHCH])* + H*", "rev-vdW-DF2": [0.04, 0.64, 6.7, 7.7, 8.4], "r²SCAN+rVV10": [-0.17, 0.63, 6.9, 7.8, 8.5], "optB88-vdW": [0.26, 0.75, 5.6, 6.8, 7.6], "RPBE": [0.46, 0.84, 4.6, 5.9, 6.9], "bonds_at_the_saddle": "C–H 1.59 Å", "log10_prefactor": 13.3}, {"step": "Ru(cyclo[C(CH2CH2)CHCHCHCH])* → Ru* + cyclo[C(CH2CH2)CHCHCHCH]*", "note": "Its top is the highest of several saddles.", "rev-vdW-DF2": [0.65, 1.47, -2.3, 0.4, 2.4], "r²SCAN+rVV10": [0.75, 1.71, -4.8, -1.6, 0.6], "optB88-vdW": [0.7, 1.33, -0.8, 1.7, 3.5], "RPBE": [0.97, 1.65, -4.3, -1.2, 1.0], "bonds_at_the_saddle": "Ru–C 2.96 Å", "log10_prefactor": 13.4}, {"step": "cyclo[C(CH2CH2)CHCHCHCH]* → cyclo[C(CHCH2)CHCHCHCH]* + H*", "times": "2", "rev-vdW-DF2": [-0.67, 0.23, 11.5, 11.8, 11.9], "r²SCAN+rVV10": [-0.78, 0.17, 12.2, 12.3, 12.4], "optB88-vdW": [-0.59, 0.32, 10.5, 10.9, 11.2], "RPBE": [-0.57, 0.31, 10.7, 11.0, 11.3], "bonds_at_the_saddle": "C–H 1.42 Å", "log10_prefactor": 13.8}, {"step": "cyclo[C(CHCH2)CHCHCHCH]* → cyclo[C(CHCH)CHCHCHCH]* + H*", "times": "2", "rev-vdW-DF2": [-0.21, 0.23, 11.6, 11.9, 12.1], "r²SCAN+rVV10": [-0.25, 0.25, 11.4, 11.7, 12.0], "optB88-vdW": [-0.18, 0.28, 11.2, 11.5, 11.8], "RPBE": [-0.18, 0.26, 11.3, 11.6, 11.9], "bonds_at_the_saddle": "C–H 1.57 Å", "log10_prefactor": 13.9}, {"step": "cyclo[C(CHCH)CHCHCHCH]* → cyclo[C(CHC)CHCHCHCH]* + H*", "times": "2", "rev-vdW-DF2": [-0.06, 0.59, 8.2, 9.0, 9.7], "r²SCAN+rVV10": [-0.18, 0.51, 9.0, 9.7, 10.3], "optB88-vdW": [-0.02, 0.68, 7.1, 8.2, 9.0], "RPBE": [-0.02, 0.64, 7.6, 8.6, 9.3], "bonds_at_the_saddle": "C–H 1.44 Å", "log10_prefactor": 14.2}, {"step": "cyclo[C(CHC)CHCHCHCH]* → cyclo[C(CC)CHCHCHCH]* + H*", "times": "2", "rev-vdW-DF2": [0.04, 0.75, 6.2, 7.4, 8.3], "r²SCAN+rVV10": [-0.11, 0.71, 6.6, 7.7, 8.5], "optB88-vdW": [0.11, 0.8, 5.7, 7.0, 7.9], "RPBE": [0.13, 0.82, 5.4, 6.8, 7.7], "bonds_at_the_saddle": "C–H 1.67 Å", "log10_prefactor": 14.0}, {"step": "cyclo[C(CC)CHCHCHCH]* → cyclo[C(CC)CCHCHCH]* + H*", "times": "2", "rev-vdW-DF2": [0.0, 0.57, 8.2, 9.1, 9.7], "r²SCAN+rVV10": [-0.19, 0.46, 9.4, 10.0, 10.5], "optB88-vdW": [0.06, 0.63, 7.6, 8.6, 9.3], "RPBE": [-0.01, 0.54, 8.5, 9.3, 9.9], "bonds_at_the_saddle": "C–H 1.59 Å", "log10_prefactor": 14.1}, {"step": "cyclo[C(CC)CCHCHCH]* → CCHCHCHCCC*", "times": "2", "rev-vdW-DF2": [0.16, 1.02, 4.0, 5.8, 7.1], "r²SCAN+rVV10": [0.25, 1.14, 2.7, 4.7, 6.2], "optB88-vdW": [-0.01, 0.93, 5.0, 6.6, 7.7], "RPBE": [-0.07, 1.08, 3.4, 5.3, 6.6], "bonds_at_the_saddle": "C–C 2.06 Å", "log10_prefactor": 14.8}, {"step": "CCHCHCHCCC* → CCHCHCHC* + C2*", "times": "2", "rev-vdW-DF2": [-0.27, 0.66, 6.4, 7.5, 8.4], "r²SCAN+rVV10": [-0.36, 0.67, 6.3, 7.5, 8.3], "optB88-vdW": [-0.27, 0.71, 5.9, 7.1, 8.0], "RPBE": [-0.12, 0.73, 5.7, 6.9, 7.9], "bonds_at_the_saddle": "C–C 1.90 Å", "log10_prefactor": 13.4}, {"step": "CCHCHCHC* → CCHCHCC* + H*", "times": "2", "rev-vdW-DF2": [0.33, 1.29, 1.2, 3.3, 4.8], "r²SCAN+rVV10": [0.19, 1.18, 2.3, 4.2, 5.6], "optB88-vdW": [0.42, 1.42, -0.3, 2.1, 3.8], "RPBE": [0.56, 1.5, -1.1, 1.4, 3.2], "bonds_at_the_saddle": "C–H 1.53 Å", "log10_prefactor": 14.6}, {"step": "CCHCHCC* → CCHCHC* + C*", "times": "2", "rev-vdW-DF2": [-0.14, 1.22, 0.3, 2.6, 4.1], "r²SCAN+rVV10": [-0.25, 1.09, 1.7, 3.7, 5.1], "optB88-vdW": [-0.09, 1.31, -0.6, 1.8, 3.5], "RPBE": [-0.17, 1.28, -0.3, 2.0, 3.7], "bonds_at_the_saddle": "C–C 2.06 Å", "log10_prefactor": 13.3}, {"step": "CCHCHC* → 2 CHC*", "times": "2", "rev-vdW-DF2": [0.33, 1.13, 2.0, 4.0, 5.4], "r²SCAN+rVV10": [0.19, 1.11, 2.2, 4.2, 5.6], "optB88-vdW": [0.37, 1.22, 1.1, 3.2, 4.8], "RPBE": [0.55, 1.21, 1.1, 3.3, 4.8], "bonds_at_the_saddle": "C–C 2.16 Å", "log10_prefactor": 13.9}, {"step": "CHC* → C2* + H*", "times": "4", "rev-vdW-DF2": [0.3, 1.2, 2.0, 4.0, 5.5], "r²SCAN+rVV10": [0.21, 1.2, 2.0, 4.0, 5.5], "optB88-vdW": [0.31, 1.24, 1.6, 3.7, 5.2], "RPBE": [0.38, 1.21, 2.0, 4.0, 5.5], "bonds_at_the_saddle": "C–H 1.50 Å", "log10_prefactor": 14.6}, {"step": "C2* → 2 C*", "times": "5/2", "rev-vdW-DF2": [-0.73, 1.11, 1.5, 3.5, 4.9], "r²SCAN+rVV10": [-0.88, 1.13, 1.3, 3.4, 4.8], "optB88-vdW": [-0.63, 1.2, 0.5, 2.7, 4.2], "RPBE": [-0.8, 1.32, -0.7, 1.7, 3.4], "bonds_at_the_saddle": "C–C 1.94 Å", "log10_prefactor": 13.3}, {"step": "C2* + C* → CCC*", "times": "7/2", "rev-vdW-DF2": [0.3, 1.3, -0.9, 1.5, 3.2], "r²SCAN+rVV10": [0.37, 1.39, -1.9, 0.7, 2.5], "optB88-vdW": [0.32, 1.32, -1.2, 1.3, 3.0], "RPBE": [0.2, 1.22, -0.1, 2.1, 3.7], "bonds_at_the_saddle": "C–C 1.98 Å", "log10_prefactor": 12.9}, {"step": "CCC* + C* → CCCC*", "times": "7/2", "rev-vdW-DF2": [0.07, 1.35, -1.5, 1.0, 2.8], "r²SCAN+rVV10": [0.18, 1.47, -2.8, 0.0, 1.9], "optB88-vdW": [0.06, 1.36, -1.6, 0.9, 2.7], "RPBE": [0.12, 1.35, -1.5, 1.0, 2.8], "bonds_at_the_saddle": "C–C 1.96 Å", "log10_prefactor": 12.9}, {"step": "2 H* → H2*, with no saddle by assumption", "times": "9", "note": "Many starts of H2* fell apart as they relaxed on the learned potential PET-MAD, so the simulation lets it split and rejoin with no saddle, beside any path that has one. DFT didn't test that.", "reaction_energy_eV": {"rev-vdW-DF2": 0.52, "r²SCAN+rVV10": 0.66, "optB88-vdW": 0.5, "RPBE": 0.49}}, {"step": "H2* → H2(g)", "times": "9", "rev-vdW-DF2": [0.78, 0.78, 6.4, 7.8, 8.7], "r²SCAN+rVV10": [0.94, 0.94, 4.7, 6.4, 7.5], "optB88-vdW": [0.69, 0.69, 7.4, 8.6, 9.4], "RPBE": [0.56, 0.56, 8.7, 9.7, 10.4], "log10_prefactor": 14.7}, {"step": "Ru* → Ru(s)", "reaction_energy_eV": {"rev-vdW-DF2": -1.53, "r²SCAN+rVV10": -1.58, "optB88-vdW": -1.46, "RPBE": -1.42}}, {"step": "1/6 Ru(s) + Al* → 1/6 RuAl6(s)", "times": "6", "reaction_energy_eV": {"rev-vdW-DF2": 0.51, "r²SCAN+rVV10": 0.47, "optB88-vdW": 0.54, "RPBE": 0.26}}]}, {"dose": "Al(N(CH3)2)3", "sum": "6 Al(N(CH3)2)3(g) → 6 Al(N(CH3)2)* + 3 CCCC* + 12 HCN(g) + 30 H2(g)", "steps": [{"step": "Al(N(CH3)2)3(g) → Al(N(CH3)2)3*", "times": "6", "rev-vdW-DF2": [-2.96, 0.0, 1.7, 3.3, 4.4], "r²SCAN+rVV10": [-3.32, 0.0, 0.6, 2.4, 3.6], "optB88-vdW": [-2.93, 0.0, 1.0, 2.7, 3.9], "RPBE": [-0.65, 0.0, 4.3, 3.1, 2.4]}, {"step": "Al(N(CH3)2)3* → Al(N(CH3)2)2* + N(CH3)2*", "times": "6", "rev-vdW-DF2": [0.28, 0.59, 7.0, 8.1, 8.9], "r²SCAN+rVV10": [0.33, 0.61, 6.7, 7.9, 8.8], "optB88-vdW": [0.34, 0.57, 7.2, 8.3, 9.1], "RPBE": [0.27, 0.41, 8.9, 9.7, 10.3], "bonds_at_the_saddle": "Al–N 2.25 Å", "log10_prefactor": 13.3}, {"step": "Al(N(CH3)2)2* → Al(N(CH3)2)* + N(CH3)2*", "times": "6", "rev-vdW-DF2": [0.24, 0.56, 8.0, 9.1, 9.9], "r²SCAN+rVV10": [0.25, 0.56, 8.0, 9.1, 10.0], "optB88-vdW": [0.25, 0.54, 8.3, 9.4, 10.2], "RPBE": [-0.16, 0.27, 11.1, 11.7, 12.2], "bonds_at_the_saddle": "Al–N 2.29 Å", "log10_prefactor": 14.1}, {"step": "N(CH3)2* → CH3NCH2* + H*", "times": "12", "rev-vdW-DF2": [-0.7, 0.27, 10.9, 11.3, 11.5], "r²SCAN+rVV10": [-0.88, 0.25, 11.2, 11.5, 11.7], "optB88-vdW": [-0.55, 0.36, 10.0, 10.5, 10.9], "RPBE": [-0.59, 0.33, 10.3, 10.7, 11.0], "bonds_at_the_saddle": "C–H 1.50 Å", "log10_prefactor": 13.7}, {"step": "CH3NCH2* → CH3NCH* + H*", "times": "12", "rev-vdW-DF2": [-0.57, 0.01, 13.0, 13.1, 13.1], "r²SCAN+rVV10": [-0.67, 0.01, 13.0, 13.1, 13.1], "optB88-vdW": [-0.56, 0.03, 13.0, 13.1, 13.1], "RPBE": [-0.56, 0.02, 13.0, 13.1, 13.1], "bonds_at_the_saddle": "C–H 1.42 Å", "log10_prefactor": 13.2}, {"step": "CH3NCH* → CH3NC* + H*", "times": "12", "rev-vdW-DF2": [-0.06, 0.69, 8.7, 9.8, 10.6], "r²SCAN+rVV10": [-0.14, 0.68, 8.8, 9.9, 10.6], "optB88-vdW": [0.0, 0.76, 8.0, 9.2, 10.1], "RPBE": [-0.23, 0.5, 10.8, 11.5, 12.0], "bonds_at_the_saddle": "C–H 1.41 Å", "log10_prefactor": 15.9}, {"step": "CH3NC* → CH2NC* + H*", "times": "12", "rev-vdW-DF2": [0.28, 0.94, 3.8, 5.2, 6.2], "r²SCAN+rVV10": [0.22, 0.96, 3.6, 5.0, 6.1], "optB88-vdW": [0.31, 0.99, 3.2, 4.7, 5.8], "RPBE": [0.29, 1.16, 1.4, 3.2, 4.5], "bonds_at_the_saddle": "C–H 1.75 Å", "log10_prefactor": 13.4}, {"step": "CH2NC* → CHNC* + H*", "times": "12", "rev-vdW-DF2": [-0.15, 0.51, 7.9, 8.6, 9.1], "r²SCAN+rVV10": [-0.3, 0.44, 8.7, 9.3, 9.7], "optB88-vdW": [-0.07, 0.59, 7.1, 8.0, 8.6], "RPBE": [0.07, 0.7, 5.9, 7.0, 7.7], "bonds_at_the_saddle": "C–H 1.46 Å", "log10_prefactor": 13.1}, {"step": "CHNC* → CN* + CH*", "times": "12", "rev-vdW-DF2": [-0.97, 0.36, 9.5, 10.1, 10.5], "r²SCAN+rVV10": [-1.2, 0.24, 10.8, 11.2, 11.4], "optB88-vdW": [-0.92, 0.4, 9.0, 9.7, 10.2], "RPBE": [-0.78, 0.48, 8.2, 9.0, 9.6], "bonds_at_the_saddle": "N–C 1.76 Å", "log10_prefactor": 13.2}, {"step": "CH* → C* + H*", "times": "12", "rev-vdW-DF2": [-0.02, 0.95, 4.3, 5.9, 7.0], "r²SCAN+rVV10": [-0.11, 0.96, 4.2, 5.8, 6.9], "optB88-vdW": [0.02, 1.0, 3.8, 5.5, 6.6], "RPBE": [0.03, 1.01, 3.7, 5.4, 6.6], "bonds_at_the_saddle": "C–H 1.61 Å", "log10_prefactor": 14.3}, {"step": "CN* + H* → HCN*", "times": "12", "rev-vdW-DF2": [-0.16, 0.83, 4.6, 6.2, 7.3], "r²SCAN+rVV10": [-0.06, 0.96, 3.2, 5.0, 6.3], "optB88-vdW": [-0.17, 0.84, 4.5, 6.1, 7.2], "RPBE": [-0.11, 0.78, 5.1, 6.6, 7.6], "bonds_at_the_saddle": "C–H 1.40 Å", "log10_prefactor": 13.5}, {"step": "HCN* → HCN(g)", "times": "12", "rev-vdW-DF2": [2.29, 2.29, -6.7, -2.6, 0.3], "r²SCAN+rVV10": [2.58, 2.58, -9.9, -5.2, -1.9], "optB88-vdW": [2.16, 2.16, -5.3, -1.4, 1.3], "RPBE": [1.48, 1.48, 1.9, 4.6, 6.4], "log10_prefactor": 17.5}, {"step": "2 C* → C2*", "times": "3", "rev-vdW-DF2": [0.73, 1.85, -7.6, -4.2, -1.8], "r²SCAN+rVV10": [0.88, 2.01, -9.4, -5.6, -3.0], "optB88-vdW": [0.63, 1.83, -7.5, -4.1, -1.7], "RPBE": [0.8, 2.12, -10.5, -6.5, -3.8], "bonds_at_the_saddle": "C–C 1.94 Å", "log10_prefactor": 12.0}, {"step": "C2* + C* → CCC*", "times": "3", "values": "as above"}, {"step": "CCC* + C* → CCCC*", "times": "3", "values": "as above"}, {"step": "2 H* → H2*, with no saddle by assumption", "times": "30", "values": "as above"}, {"step": "H2* → H2(g)", "times": "30", "values": "as above"}]}, {"dose": "H2", "sum": "6 Al(N(CH3)2)* + 13/2 CCCC* + 49 H2(g) → 6 Al* + 6 HCN(g) + 32 CH4(g)", "steps": [{"step": "Al(N(CH3)2)* → Al* + N(CH3)2*", "times": "6", "rev-vdW-DF2": [0.35, 0.77, 3.4, 4.8, 5.7], "r²SCAN+rVV10": [0.4, 0.84, 2.7, 4.2, 5.2], "optB88-vdW": [0.4, 0.81, 3.0, 4.4, 5.4], "RPBE": [1.04, 1.43, -3.6, -1.0, 0.8], "bonds_at_the_saddle": "Al–N 2.34 Å", "log10_prefactor": 11.5}, {"step": "N(CH3)2* → CH3NCH2* + H*", "times": "6", "values": "as above"}, {"step": "CH3NCH2* → CH3NCH* + H*", "times": "6", "values": "as above"}, {"step": "CH3NCH* → CH3NC* + H*", "times": "6", "values": "as above"}, {"step": "CH3NC* → CH2NC* + H*", "times": "6", "values": "as above"}, {"step": "CH2NC* → CHNC* + H*", "times": "6", "values": "as above"}, {"step": "CHNC* → CN* + CH*", "times": "6", "values": "as above"}, {"step": "H2(g) → H2*", "times": "49", "rev-vdW-DF2": [-0.78, 0.0, 5.8, 5.7, 5.7], "r²SCAN+rVV10": [-0.94, 0.0, 5.8, 5.7, 5.7], "optB88-vdW": [-0.69, 0.0, 5.8, 5.7, 5.7], "RPBE": [-0.56, 0.0, 5.8, 5.7, 5.7]}, {"step": "H2* → 2 H*", "times": "49", "rev-vdW-DF2": [-0.52, 0.02, 13.0, 13.1, 13.1], "r²SCAN+rVV10": [-0.66, 0.01, 13.0, 13.1, 13.1], "optB88-vdW": [-0.5, 0.03, 13.0, 13.1, 13.1], "RPBE": [-0.49, 0.02, 13.0, 13.1, 13.1], "bonds_at_the_saddle": "H–H 1.18 Å", "log10_prefactor": 13.2}, {"step": "CCCC* + H* → CCHCC*", "times": "13/2", "rev-vdW-DF2": [-0.18, 0.91, 3.3, 5.0, 6.2], "r²SCAN+rVV10": [-0.07, 1.01, 2.3, 4.2, 5.5], "optB88-vdW": [-0.24, 0.92, 3.3, 5.0, 6.2], "RPBE": [-0.33, 0.9, 3.5, 5.2, 6.4], "bonds_at_the_saddle": "C–H 1.51 Å", "log10_prefactor": 13.1}, {"step": "CCHCC* + H* → CHCCHC*", "times": "13/2", "rev-vdW-DF2": [-0.03, 0.72, 5.4, 6.8, 7.7], "r²SCAN+rVV10": [0.09, 0.8, 4.5, 6.0, 7.0], "optB88-vdW": [-0.05, 0.75, 5.1, 6.5, 7.4], "RPBE": [-0.08, 0.77, 4.8, 6.3, 7.2], "bonds_at_the_saddle": "C–H 1.56 Å", "log10_prefactor": 13.1}, {"step": "CHCCHC* + H* → CH2CCHC*", "times": "13/2", "rev-vdW-DF2": [0.34, 0.73, 5.1, 6.5, 7.5], "r²SCAN+rVV10": [0.48, 0.88, 3.5, 5.2, 6.4], "optB88-vdW": [0.25, 0.7, 5.4, 6.8, 7.7], "RPBE": [0.22, 0.74, 5.0, 6.5, 7.4], "bonds_at_the_saddle": "C–H 1.50 Å", "log10_prefactor": 13.0}, {"step": "CH2CCHC* + H* → CH3CCHC*", "times": "13/2", "rev-vdW-DF2": [0.2, 0.54, 7.2, 8.2, 8.9], "r²SCAN+rVV10": [0.25, 0.55, 7.0, 8.1, 8.8], "optB88-vdW": [0.11, 0.54, 7.1, 8.2, 8.9], "RPBE": [0.09, 0.5, 7.6, 8.6, 9.2], "bonds_at_the_saddle": "C–H 1.59 Å", "log10_prefactor": 12.9}, {"step": "CH3CCHC* + H* → CH3CHCHC*", "times": "13/2", "rev-vdW-DF2": [-0.05, 0.61, 6.2, 7.3, 8.2], "r²SCAN+rVV10": [0.11, 0.72, 4.9, 6.3, 7.3], "optB88-vdW": [-0.12, 0.61, 6.2, 7.3, 8.2], "RPBE": [-0.2, 0.58, 6.5, 7.6, 8.4], "bonds_at_the_saddle": "C–H 1.54 Å", "log10_prefactor": 12.7}, {"step": "CH3CHCHC* → CH2CHCHC* + H*", "times": "13/2", "rev-vdW-DF2": [-0.11, 0.54, 7.6, 8.3, 8.9], "r²SCAN+rVV10": [-0.18, 0.47, 8.4, 9.0, 9.4], "optB88-vdW": [-0.01, 0.65, 6.4, 7.3, 8.0], "RPBE": [0.1, 0.73, 5.6, 6.7, 7.5], "bonds_at_the_saddle": "C–H 1.41 Å", "log10_prefactor": 13.1}, {"step": "CH2CHCHC* → CHCHCHC* + H*", "times": "13/2", "rev-vdW-DF2": [-0.33, 0.33, 10.7, 11.1, 11.4], "r²SCAN+rVV10": [-0.48, 0.28, 11.2, 11.6, 11.8], "optB88-vdW": [-0.33, 0.34, 10.6, 11.1, 11.4], "RPBE": [-0.29, 0.36, 10.4, 10.9, 11.2], "bonds_at_the_saddle": "C–H 1.52 Å", "log10_prefactor": 14.0}, {"step": "CHCHCHC* → CCHCHC* + H*", "times": "13/2", "rev-vdW-DF2": [-0.41, 0.19, 12.0, 12.2, 12.4], "r²SCAN+rVV10": [-0.5, 0.25, 11.4, 11.7, 11.9], "optB88-vdW": [-0.35, 0.25, 11.4, 11.7, 11.9], "RPBE": [-0.35, 0.28, 11.1, 11.4, 11.7], "bonds_at_the_saddle": "C–H 1.54 Å", "log10_prefactor": 13.9}, {"step": "CCHCHC* → 2 CHC*", "times": "13/2", "values": "as above"}, {"step": "CHC* + H* → C2H2*", "times": "13", "rev-vdW-DF2": [-0.31, 0.96, 3.9, 5.7, 6.9], "r²SCAN+rVV10": [-0.24, 1.09, 2.5, 4.5, 6.0], "optB88-vdW": [-0.33, 0.98, 3.7, 5.5, 6.8], "RPBE": [-0.37, 0.88, 4.7, 6.3, 7.5], "bonds_at_the_saddle": "C–H 1.53 Å", "log10_prefactor": 14.1}, {"step": "C2H2* → 2 CH*", "times": "13", "rev-vdW-DF2": [-0.08, 1.3, -0.2, 2.2, 3.8], "r²SCAN+rVV10": [-0.22, 1.3, -0.1, 2.2, 3.9], "optB88-vdW": [-0.03, 1.3, -0.2, 2.2, 3.8], "RPBE": [-0.1, 1.32, -0.3, 2.0, 3.7], "bonds_at_the_saddle": "C–C 2.08 Å", "log10_prefactor": 13.6}, {"step": "CN* + H* → HCN*", "times": "6", "values": "as above"}, {"step": "HCN* → HCN(g)", "times": "6", "values": "as above"}, {"step": "CH* + H* → CH2*", "times": "32", "rev-vdW-DF2": [0.67, 0.87, 3.7, 5.4, 6.5], "r²SCAN+rVV10": [0.82, 0.99, 2.4, 4.3, 5.6], "optB88-vdW": [0.6, 0.87, 3.8, 5.4, 6.6], "RPBE": [0.61, 0.85, 3.9, 5.6, 6.7], "bonds_at_the_saddle": "C–H 1.40 Å", "log10_prefactor": 13.1}, {"step": "CH2* + H* → CH3*", "times": "32", "rev-vdW-DF2": [0.27, 0.57, 6.8, 8.0, 8.7], "r²SCAN+rVV10": [0.37, 0.68, 5.6, 7.0, 7.9], "optB88-vdW": [0.24, 0.57, 6.8, 8.0, 8.7], "RPBE": [0.24, 0.55, 7.0, 8.1, 8.9], "bonds_at_the_saddle": "C–H 1.59 Å", "log10_prefactor": 13.0}, {"step": "CH3* + H* → CH4*", "times": "32", "rev-vdW-DF2": [0.2, 0.79, 5.4, 7.0, 8.2], "r²SCAN+rVV10": [0.37, 0.97, 3.5, 5.5, 6.8], "optB88-vdW": [0.04, 0.73, 6.1, 7.6, 8.7], "RPBE": [-0.13, 0.62, 7.3, 8.6, 9.5], "bonds_at_the_saddle": "C–H 1.55 Å", "log10_prefactor": 14.0}, {"step": "CH4* → CH4(g)", "times": "32", "rev-vdW-DF2": [0.2, 0.2, 11.3, 11.5, 11.6], "r²SCAN+rVV10": [0.25, 0.25, 10.7, 11.0, 11.2], "optB88-vdW": [0.22, 0.22, 11.0, 11.3, 11.4], "RPBE": [-0.13, 0.0, 13.0, 13.1, 13.1], "log10_prefactor": 13.2}]}]}, "competing_reactions": {"fastest_steps_of_each_reactant_and_ligand": {"Ru(EtCp)2*": [{"step": "Ru(EtCp)2* → Ru(cyclo[C(CH2CH2)CHCHCHCH])(EtCp)* + H*", "values": "as above"}, {"step": "Ru(EtCp)2* → Ru(EtCp)2(g)", "rev-vdW-DF2": [1.3, 1.3, 4.1, 6.5, 8.2], "r²SCAN+rVV10": [1.5, 1.5, 1.9, 4.7, 6.6], "optB88-vdW": [1.35, 1.35, 3.5, 6.0, 7.8], "RPBE": [-0.49, 0.0, 13.0, 13.1, 13.1], "log10_prefactor": 17.9}, {"step": "Ru(EtCp)2* → Ru(EtCp)* + (EtCp)*", "rev-vdW-DF2": [-1.84, -6.2, -2.8, -0.4], "r²SCAN+rVV10": [-2.02, 1.97, -6.8, -3.3, -0.8], "optB88-vdW": [-1.7, 1.93, -6.4, -3.0, -0.5], "RPBE": [-1.18, 2.21, -9.4, -5.5, -2.7], "bonds_at_the_saddle": "Ru–C 2.25 Å", "log10_prefactor": 14.0}], "Al(N(CH3)2)3*": [{"step": "Al(N(CH3)2)3* → Al(N(CH3)2)2* + N(CH3)2*", "values": "as above"}, {"step": "Al(N(CH3)2)3* → Al(N(CH3)2)3(g)", "rev-vdW-DF2": [2.96, 2.96, -11.1, -5.6, -1.8], "r²SCAN+rVV10": [3.32, 3.32, -14.9, -8.8, -4.5], "optB88-vdW": [2.93, 2.93, -10.8, -5.4, -1.6], "RPBE": [0.65, 0.65, 13.0, 13.1, 13.1], "log10_prefactor": 20.4}], "H2*": [{"step": "H2* → 2 H*", "values": "as above"}, {"step": "H2* → H2(g)", "values": "as above"}], "(EtCp)*": [{"step": "(EtCp)* → cyclo[C(CH2CH2)CHCHCHCH]* + H*", "rev-vdW-DF2": [-0.24, 0.5, 8.4, 9.1, 9.6], "r²SCAN+rVV10": [-0.39, 0.47, 8.7, 9.4, 9.8], "optB88-vdW": [-0.11, 0.6, 7.3, 8.2, 8.9], "RPBE": [0.03, 0.68, 6.4, 7.5, 8.3], "bonds_at_the_saddle": "C–H 1.55 Å", "log10_prefactor": 13.5}], "N(CH3)2*": [{"step": "N(CH3)2* → CH3NCH2* + H*", "values": "as above"}]}, "the_precursor_alone": {"about": "One dose and purge of the precursor on the clean face at 400 °C, in rev-vdW-DF2's simulation.", "gases_given_off_less_taken_up_per_nm2": {"H2(g)": 4.7, "Ru(EtCp)2(g)": -0.52}, "left_on_each_nm2": {"C*": 3.0, "CCCC*": 1.0, "Al*": 0.17, "CCC*": 0.053}, "one_of_its_routes": "Ru(EtCp)2(g) → Ru(s) + 7/2 CCCC* + 9 H2(g)", "steps": [{"step": "Ru(EtCp)2(g) → Ru(EtCp)2*", "values": "as above"}, {"step": "Ru(EtCp)2* → Ru(cyclo[C(CH2CH2)CHCHCHCH])(EtCp)* + H*", "values": "as above"}, {"step": "Ru(cyclo[C(CH2CH2)CHCHCHCH])(EtCp)* → Ru(EtCp)* + cyclo[C(CH2CH2)CHCHCHCH]*", "values": "as above"}, {"step": "Ru(EtCp)* → Ru(cyclo[C(CH2CH2)CHCHCHCH])* + H*", "values": "as above"}, {"step": "Ru(cyclo[C(CH2CH2)CHCHCHCH])* → Ru* + cyclo[C(CH2CH2)CHCHCHCH]*", "values": "as above"}, {"step": "cyclo[C(CH2CH2)CHCHCHCH]* → cyclo[C(CHCH2)CHCHCHCH]* + H*", "times": "2", "values": "as above"}, {"step": "cyclo[C(CHCH2)CHCHCHCH]* → cyclo[C(CHCH)CHCHCHCH]* + H*", "times": "2", "values": "as above"}, {"step": "cyclo[C(CHCH)CHCHCHCH]* → cyclo[C(CHC)CHCHCHCH]* + H*", "times": "2", "values": "as above"}, {"step": "cyclo[C(CHC)CHCHCHCH]* → cyclo[C(CC)CHCHCHCH]* + H*", "times": "2", "values": "as above"}, {"step": "cyclo[C(CC)CHCHCHCH]* → cyclo[C(CC)CCHCHCH]* + H*", "times": "2", "values": "as above"}, {"step": "cyclo[C(CC)CCHCHCH]* → CCHCHCHCCC*", "times": "2", "values": "as above"}, {"step": "CCHCHCHCCC* → CCHCHCHC* + C2*", "times": "2", "values": "as above"}, {"step": "CCHCHCHC* → CCHCHCC* + H*", "times": "2", "values": "as above"}, {"step": "CCHCHCC* → CCHCHC* + C*", "times": "2", "values": "as above"}, {"step": "CCHCHC* → 2 CHC*", "times": "2", "values": "as above"}, {"step": "CHC* → C2* + H*", "times": "4", "values": "as above"}, {"step": "C2* → 2 C*", "times": "5/2", "values": "as above"}, {"step": "C2* + C* → CCC*", "times": "7/2", "values": "as above"}, {"step": "CCC* + C* → CCCC*", "times": "7/2", "values": "as above"}, {"step": "2 H* → H2*, with no saddle by assumption", "times": "9", "values": "as above"}, {"step": "H2* → H2(g)", "times": "9", "values": "as above"}, {"step": "Ru* → Ru(s)", "values": "as above"}]}, "by_thermodynamics": {"about": "Each reactant's most favourable overall reaction by itself or with the film, whatever its rate, among the calculated solids and this network's gases, by rev-vdW-DF2's free energy at 300 °C.", "Ru(EtCp)2": {"reaction": "Ru(EtCp)2(g) → Ru(s) + 19/2 C(s) + 9/2 CH4(g)", "electronic energy, and free energy at 200, 300 and 400 °C with each gas at 1 bar, in eV": {"rev-vdW-DF2": [-4.77, -7.06, -7.48, -7.89], "r²SCAN+rVV10": [-4.83, -7.13, -7.55, -7.95], "optB88-vdW": [-4.96, -7.26, -7.68, -8.08], "RPBE": [-3.83, -6.12, -6.54, -6.95]}, "agreement": "The functionals agree on the sign at 300 °C, where they differ by up to 1.14 eV, or 16% of its mean size."}, "Al(N(CH3)2)3": {"reaction": "4 RuAl(s) + [Al(N(CH3)2)3]2(g) → 6 AlN(s) + 4 Ru(s) + 3 C(s) + 9 CH4(g)", "electronic energy, and free energy at 200, 300 and 400 °C with each gas at 1 bar, in eV": {"rev-vdW-DF2": [-13.65, -18.98, -19.92, -20.84], "r²SCAN+rVV10": [-14.42, -19.75, -20.69, -21.61], "optB88-vdW": [-14.43, -19.76, -20.7, -21.62], "RPBE": [-12.83, -18.16, -19.1, -20.02]}, "agreement": "The functionals agree on the sign at 300 °C, where they differ by up to 1.60 eV, or 8% of its mean size."}, "H2": "none"}, "decomposition_in_the_gas": {"method": "Single points in Gaussian bases in our DFT code, on PBE0-D3(BJ) structures, for the single steps that a search with the learned potential OrbMol-v2 found likeliest. Saddles have transition-state theory's rates, and bonds that break without one a ceiling, from rejoining at every collision. The rates are for 10 Pa of the vapour in 100 Pa of N2, and are forward ones alone, so less is lost where the products rejoin. Surfaces, chains and routes of several steps aren't counted, and can be far faster. Against 5 measured rates of silanes' and aluminium alkyls' eliminations at high pressure, the rates were off by a mean factor of 18.1 in ωB97M-V, 19.8 in PBE0-D3(BJ) and 86.0 in r²SCAN-D4. As free-energy barriers, in ωB97M-V, 8 differences between them of over 0.2 eV (0.68 on average) were 29% off, and 100% had the right sign. So ωB97M-V missed our pass mark (tenfold, with differences under 50% off and 85% right in sign). No transition metal's rate was checked, nor the slowing at low pressure. These rates aren't in the simulation.", "Ru(EtCp)2": {"fastest_at_400_°C": "Ru(EtCp)2 → Ru(cyclo[C(CH2)CHCHCHCH])(EtCp) + CH3", "log10 of a ceiling on the calculated channels' forward rate per second at 200, 300 and 400 °C": {"ωB97M-V": [-18.3, -11.7, -7.0], "PBE0-D3(BJ)": [-16.8, -10.4, -5.9], "r²SCAN-D4": [-13.3, -7.5, -3.5], "ωB97M(2)": [-18.6, -11.9, -7.2], "CCSD(T)": [-17.8, -11.2, -6.6]}}, "Al(N(CH3)2)3": {"fastest_at_400_°C": "Al(N(CH3)2)3 → AlH(N(CH3)2)2 + CH3NCH2", "doubts": ["These are the rates of the route through single Al(N(CH3)2)3 alone, and neither the vapour's rate nor a ceiling on it: at 300 °C it's mostly oligomers, which may decompose far faster by themselves.", "Some of these results are doubtful; see the notes after them."], "log10 of the calculated channels' forward rate per second at 200, 300 and 400 °C": {"ωB97M-V": [-10.5, -5.0, -1.2], "PBE0-D3(BJ)": [-9.6, -4.3, -0.5], "r²SCAN-D4": [-8.3, -3.2, 0.4], "ωB97M(2)": [-10.5, -5.0, -1.2], "CCSD(T)": [-10.8, -5.3, -1.4]}, "notes_on_the_results": {"doubts": ["The splitting of Al2(N(CH3)2)6 isn't counted as decomposition. In ωB97M-V, under 0.1% of the formula units in 10 Pa are single Al(N(CH3)2)3 at 100 °C, and 16.8% at 400 °C. The total lacks their reactions with each other, and the oligomers' own channels."]}}, "H2": {"fastest_at_400_°C": "H2 → 2 H", "log10 of a ceiling on the calculated channels' forward rate per second at 200, 300 and 400 °C": {"ωB97M-V": [-39.8, -31.6, -25.8], "PBE0-D3(BJ)": [-38.0, -30.1, -24.5], "r²SCAN-D4": [-39.4, -31.3, -25.6], "ωB97M(2)": [-39.8, -31.6, -25.8], "CCSD(T)": [-40.2, -31.9, -26.1]}}}}, "simulated_growth": {"about": "Simulated every 25 °C. Growth is the metal's atoms a nm² in the last cycle, and counts from 0.15. It's unlimited, as in chemical vapour deposition, if it's over 30 or if a dose of the precursor by itself still deposits over a quarter as much after 200 to 1,900 s of it, on the shared steps, which lack any traps or routes that this cycle's add. That deposit may then still be changing, by tenfold or more. What one reactant deposits otherwise is named at about that share, and etching is a net loss of the metal. Such rates assume an endless supply of gas. Self-limited growth needn't be saturated, since the cycle may clear the residues that stop a reactant by itself. A window is where growth is self-limited, the metal's share of the deposit is within 9 at.% of the film's, the precursor doesn't go on depositing with its residues, and no foreign solid is named. One is named only if it's favoured at the end of every dose (in unlimited growth, of the precursor's), among the elements and the incomplete set of compounds, nearly all binary, that were calculated. The face also has to hold over one atom a nm² of each of its foreign elements, even if only in whole ligands, so a solid may be favoured within a window too. Of several, the one that gains most for each of its atoms is named, though another may be more stable. Where the cycles swing, and no solid passes that test in all of them, one that passes it in over half of them is named. All four functionals put every checked deposition from a halide, a carbonyl or RuO4 too far uphill, by about half of its enthalpy's mean size, so a lack of growth, or etching, may be false even where they agree.", "doubt": "The precursor's carbon has no sink in the model's main runs, so any that stays shuts the face, and limits the growth by assumption. A lack of deposition by the precursor alone, or a window's upper end, is therefore no sign that it's stable. In the other limit, if its carbon can also become graphite with no barrier, which may be too easy, the precursor alone first goes on depositing at 225 °C in rev-vdW-DF2. Only bare C atoms and chains become graphite, so any other fragments can jam the face, and delay that by over 100 K. At 275 to 300 °C in optB88-vdW the cycles don't settle, but swing, and their mean is given. Such swings need the model's uniform layer, and may not be real.", "rev-vdW-DF2": {"outcomes": {"50 °C": "no growth of RuAl, with solid C favoured", "75 to 150 °C": "no growth of RuAl, with solid AlN favoured", "175 °C": "no growth of RuAl, with solid C favoured", "200 to 250 °C": "no growth of RuAl, with solid AlN favoured", "275 °C": "the cycles deposit an excess of the co-reactant's metal, with solid AlN favoured", "300 to 325 °C": "the cycles deposit an excess of the co-reactant's metal, with solid Al4C3 favoured", "350 to 475 °C": "self-limited growth, off the film's composition, with solid Al4C3 favoured", "500 to 650 °C": "the cycles deposit an excess of the co-reactant's metal, with solid Al4C3 favoured"}, "°C": [100, 150, 200, 250, 300, 350, 400], "Ru in a cycle": [0, 0, 0, 0, 0.014, 0.32, 0.29], "Al in a cycle": [0, 0, 0, 0, 3.4, 4.8, 5.2], "Ru from the precursor alone, with no sink for its carbon": [0, 0, 0.016, 0, 0, 0, 0], "Ru from the precursor alone, if its residues can form solids, and its carbon graphite, with no barrier": [0, 0, 0.077, 1.8, 14, 100, 410], "still_changing_in_the_last_cycle": "250 °C", "where_the_layer_swings_from_cycle_to_cycle_so_that_the_last_ones'_mean_is_given": "225 °C", "C left in broken ligands by its first dose": [18, 19, 19, 19, 16, 11, 7.2], "at_250_°C_where_the_cycles_give_no_growth": {"left_on_each_nm2": {"Al*": 7.9, "N*": 4.1, "CCHCHCHC*": 3.6, "CCHCHCC*": 0.87}}}, "r²SCAN+rVV10": {"outcomes": {"50 °C": "no growth of RuAl, with solid AlN favoured", "75 °C": "no growth of RuAl, with solid C favoured", "100 to 175 °C": "no growth of RuAl, with solid AlN favoured", "200 °C": "no growth of RuAl, with solid C favoured", "225 to 250 °C": "no growth of RuAl, with solid AlN favoured", "275 to 325 °C": "the cycles deposit an excess of the co-reactant's metal, with solid AlN favoured", "350 to 625 °C": "self-limited growth, off the film's composition, with solid Al4C3 favoured", "650 °C": "the cycles deposit an excess of the co-reactant's metal, with solid Al4C3 favoured"}, "°C": [100, 150, 200, 250, 300, 350, 400], "Ru in a cycle": [0, 0, 0, 0, 0.036, 0.55, 0.52], "Al in a cycle": [0, 0, 0, 0, 1.8, 3.0, 4.2], "Ru from the precursor alone, with no sink for its carbon": [0, 0, 0, 0.0059, 0, 0, 0], "Ru from the precursor alone, if its residues can form solids, and its carbon graphite, with no barrier": [0, 0, 0, 0.014, 0.37, 3.6, 16], "still_changing_in_the_last_cycle": "275 °C", "C left in broken ligands by its first dose": [18, 17, 18, 17, 16, 14, 12], "at_250_°C_where_the_cycles_give_no_growth": {"left_on_each_nm2": {"CCHCHCHC*": 4.4, "Al*": 2.7, "H*": 2.4, "AlH(N(CH3)2)*": 1.4}, "most_limiting_step": "None was confirmed. Making Ru(cyclo[C(CH2CH2)CHCHCHCH])* → Ru* + cyclo[C(CH2CH2)CHCHCHCH]* ten times faster both ways raises the growth a few cycles later from 0.0021 to 0.0042, the most of 40 tried that pile up no residue, but that gain fades. Over the last 20 of 200 more cycles the mean growth is 5.5e-10 with that haste, and 2.6e-05 without. No other step was followed so long."}}, "optB88-vdW": {"outcomes": {"50 to 250 °C": "no growth of RuAl, with solid AlN favoured", "275 to 300 °C": "self-limited growth, off the film's composition, with solid Al4C3 favoured", "325 °C": "the cycles deposit an excess of the co-reactant's metal, with solid Al4C3 favoured", "350 to 450 °C": "self-limited growth, off the film's composition, with solid Al4C3 favoured", "475 to 650 °C": "the cycles deposit an excess of the co-reactant's metal, with solid Al4C3 favoured"}, "°C": [100, 150, 200, 250, 300, 350, 400], "Ru in a cycle": [0, 0, 0, 0, 0.22, 0.15, 0.34], "Al in a cycle": [0.0069, 0, 0, 0.0057, 2.1, 4.5, 5.1], "Ru from the precursor alone, with no sink for its carbon": [0, 0.014, 0, 0, 0, 0, 0], "Ru from the precursor alone, if its residues can form solids, and its carbon graphite, with no barrier": [0, 0.016, 0.12, 2.5, 17, 160, 780], "where_the_layer_swings_from_cycle_to_cycle_so_that_the_last_ones'_mean_is_given": "275 to 300 °C", "C left in broken ligands by its first dose": [9.7, 13, 18, 20, 17, 11, 7.5], "at_250_°C_where_the_cycles_give_no_growth": {"left_on_each_nm2": {"CCHCHCHC*": 4.5, "Al(N(CH3)2)*": 4.4, "CCHCHCC*": 0.12}, "most_limiting_step": "The face is still slowly filling with C, of which the doses remove less than they bring."}}, "RPBE": {"outcomes": {"50 to 325 °C": "no growth of RuAl, with solid AlN favoured", "350 to 475 °C": "no growth of RuAl, with solid Al4C3 favoured", "500 °C": "no growth of RuAl", "525 °C": "no growth of RuAl; a dose converts or removes nearly all of the main solid within reach, so the amounts may depend on that assumed depth", "550 to 650 °C": "no growth of RuAl"}, "°C": [100, 150, 200, 250, 300, 350, 400], "Ru in a cycle": [0, 0, 0, 0, 0, 0, 0], "Al in a cycle": [0, 0, 0, 0.0064, 0.067, 0.54, 0.9], "Ru from the precursor alone, with no sink for its carbon": [0, 0, 0, 0, 0, 0, 0], "Ru from the precursor alone, if its residues can form solids, and its carbon graphite, with no barrier": [0, 0, 0, 0, 0, 0, 0], "still_changing_in_the_last_cycle": "225 to 250, 325 and 450 to 650 °C", "C left in broken ligands by its first dose": [0, 0, 0, 0, 0, 0, 0], "at_400_°C_where_the_cycles_give_no_growth": {"left_on_each_nm2": {"Al*": 14, "C*": 3.7, "AlH*": 0.28}}}, "rev-vdW-DF2, if every adsorbate crowds every other": {"50 to 100 °C": "no growth of RuAl, with solid AlN favoured", "125 to 200 °C": "no growth of RuAl, with solid C favoured", "225 to 650 °C": "no growth of RuAl"}}, "one_simulated_cycle": {"about": "Cycle 57 of rev-vdW-DF2's simulation at 375 °C, on each nm². Only the largest amounts are given.", "doses": [{"dose": "Ru(EtCp)2", "gases_given_off_less_taken_up": {"H2(g)": 3.1, "Ru(EtCp)2(g)": -0.34}, "left_after_its_purge": {"Al*": 14, "AlH*": 5.7, "C*": 3.1, "CCCC*": 0.87}, "change_in_solids": {"Al(s)": -1.7, "RuAl6(s)": 0.21, "Ru4Al13(s)": 0.031}}, {"dose": "Al(N(CH3)2)3", "gases_given_off_less_taken_up": {"H2(g)": 29, "HCN(g)": 10, "Al(N(CH3)2)3(g)": -5.0, "HN(CH3)2(g)": 0.041, "CH3NCH2(g)": 0.024, "[Al(N(CH3)2)3]2(g)": -0.008}, "left_after_its_purge": {"Al*": 14, "Al(N(CH3)2)*": 4.5, "CCCC*": 4.0, "CCHCHCC*": 0.18}, "change_in_solids": {"Al(s)": 6.1}}, {"dose": "H2", "gases_given_off_less_taken_up": {"H2(g)": -23, "CH4(g)": 12, "HCN(g)": 4.2, "C2H4(g)": 3.7, "HN(CH3)2(g)": 0.25, "CH3CHCH2(g)": 0.072}, "left_after_its_purge": {"Al*": 14, "AlH*": 5.7, "C*": 2.0}, "change_in_solids": {"Al(s)": -1.2}}]}, "simulated_window_up_to_400_°C": {"rev-vdW-DF2": "none", "r²SCAN+rVV10": "none", "optB88-vdW": "none", "RPBE": "none", "agreement": "No functional has one.", "rev-vdW-DF2, if every adsorbate crowds every other": "none", "self-limited growth, without the window's other conditions": {"rev-vdW-DF2": "350 to 400 °C", "r²SCAN+rVV10": "350 to 400 °C", "optB88-vdW": "275 to 300 and 350 to 400 °C", "RPBE": "none"}}}